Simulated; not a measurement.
{"formula": "KCuPO4", "space_group": "Pbca", "property": "magnetic ground state among collinear orders", "method": {"name": "r²SCAN+U (U = 3 eV on Cu)", "program": "dft", "known_error": "It can choose the wrong order, or give one to a crystal that really has none, and on three antiferromagnets of divalent Cu in our tests, r²SCAN with a U made the strongest coupling 1.3 to 1.9 times the measured one. Its competing phases and elements may have used any of our builds. Put on one zero, their energies agreed within 0.13 meV per atom in nine of ten, but about one magnetic run in fifty ended in another state."}, "notes": ["The moments are spins alone, and a site's is that within a sphere whose radius is about 0.4 of its atom's shortest bond.", "A label such as O3 counts that element's sites, in the structure's order.", "In our tests on ten oxides and oxychlorides of divalent Cu, the gap in r²SCAN with a U missed measured ones by 0.4 eV on average, and was from 1.0 too narrow to 0.4 too wide."], "caution": "Some of these results are doubtful; see the notes after them.", "structure": {"cell": {"a": 6.798, "b": 6.713, "c": 17.94}, "sites": [["K", "8c", 0.035, 0.0115, 0.1749], ["Cu", "8c", 0.2081, 0.7274, 0.5049], ["P", "8c", 0.0318, 0.5174, 0.8958], ["O", "8c", 0.0327, 0.192, 0.5493], ["O", "8c", 0.0417, 0.5899, 0.8168], ["O", "8c", 0.1207, 0.6523, 0.0965], ["O", "8c", 0.2376, 0.044, 0.4253]], "relaxed_in": "r²SCAN+U (U = 3 eV on Cu)", "starting_structure": "a measured one from the Crystallography Open Database"}, "values": {"magnetic_order": "antiferromagnetic", "kind_of_order_is_decided_in_this_method": true, "net_moment_μB_per_formula_unit": 0.0, "site_moments_μB": {"Cu": [0.7, -0.7], "O3": [0.05, -0.05], "O4": [0.04, -0.04]}, "list_of_orders": [{"order": "spins opposed in all of the Cu–Cu pairs at 3.40 Å, none at 3.43 Å and none at 8.98 Å", "energy_meV_per_magnetic_atom": -15.1}, {"order": "the ground state's order (spins opposed in all of the Cu–Cu pairs at 3.40 Å, none at 3.43 Å and all at 8.98 Å)", "energy_meV_per_magnetic_atom": -15.1}, {"order": "spins opposed in all of the Cu–Cu pairs at 3.40 Å, none at 3.43 Å and half at 8.98 Å", "energy_meV_per_magnetic_atom": -15.1}, {"order": "spins opposed in all of the Cu–Cu pairs at 3.40 Å, half at 3.43 Å and half at 8.98 Å", "energy_meV_per_magnetic_atom": -13.9}, {"order": "parallel spins", "energy_meV_per_magnetic_atom": 0}]}, "ground_state": {"method": "r²SCAN+U", "program": "dft", "energy_above_hull_meV_per_atom": 0}, "notes_on_the_results": {"notes": ["By their coarse meshes of k-points, the list's energies can be several meV off.", "Spins are opposed in half of the Cu–Cu pairs at 3.41 Å and in all at 4.17 Å. The spins form alternating (101) layers, 3.2 Å apart.", "This is the lowest state found from 34 collinear starts. The list's distances and energies, per Cu, are from rougher runs with fewer k-points, on the structure relaxed from parallel spins. With the two compared states relaxed and with the full k-points, this state lies 15.9 meV per Cu below parallel spins. The list leaves out further states, from −12.8 up.", "The electrons with a U may settle in several states, and this is the lowest that a search found in this cell."]}}